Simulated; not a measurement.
{"formula": "ZrPdCuAl", "space_group": "P6_3mc", "property": "optical response and colour of a metal", "method": {"name": "r²SCAN", "program": "dft", "known_error": "In our tests on 21 metals, its reflectance near 633 nm missed the measured one by 4 percentage points in the median, but by 19 to 28 in copper, TiN and AuAl₂, and in an earlier test by 38 in VN."}, "notes": ["The spectrum is that of independent particles, without local fields or spin–orbit coupling. The free electrons' damping isn't calculated, but taken as 0.1 eV. The transitions between bands are smeared by 0.1 eV, and their lifetimes, which would smooth peaks and dips, are left out.", "A reflectance is a flat surface's at normal incidence, and the colour is that of its mirror reflection in daylight. They and ε are means over polarisations. The film is free-standing and has that mean ε, and the sunlight is AM1.5G. The sphere is far smaller than the wavelength, and a value for a range is a mean over photon energy. The dip is the lowest clear local minimum from 390 to 750 nm, and its place is only rough.", "r²SCAN puts the filled d bands of Cu too high, so any transitions from them begin too low, in a true metal by some tenths of an eV.", "The lowest plasmon is taken as the first energy at which ε₁ rises through zero with an ε₂ under 2, or under 5 if that zero is sharp. The strongest peak of energy loss can lie far higher. Over 8 eV ε₁ often grazes zero, so the plasmon can be many eV wide, and another zero could have counted. Its energy hasn't been tested against measurement."], "values": {"unscreened_plasma_energy_of_free_electrons_eV": 3.42, "least_unscreened_plasma_energy_over_polarisations_eV": 2.54, "polarisation_of_plasmon_and_onset": "across c", "lowest_plasmon_eV": 14.01, "interband_onset_eV": null, "reflectance_percent": {"450 nm": 51, "550 nm": 47, "633 nm": 43, "650 nm": 42}, "permittivity_at_633_nm": {"ε1": 12, "ε2": 14}, "dip_in_reflectance": {"wavelength_nm": 750, "reflectance_percent": 34}, "interband_ε2": {"0.5 eV": 42, "0.75 eV": 30, "1 eV": 25, "1.25 eV": 18, "1.5 eV": 13, "2 eV": 15, "3 eV": 17, "5 eV": 9.4}, "colour_CIELAB": {"L*": 74, "a*": -2, "b*": -4, "C*": 5}, "sunlight_absorbed_by_an_opaque_piece_percent": 49, "daylight_through_a_10_nm_film_percent": 24, "width_of_hyperbolic_range_eV": 0.0, "absorption_of_a_small_sphere_in_water_um2_per_um3": {"400 to 700 nm": 11, "700 to 1350 nm": 8.0}, "mean_interband_ε2_from_800_to_2500_nm": 24}, "structure": {"cell": {"a": 4.273, "c": 8.234}, "sites": [["Zr", "2b", "1/3", "2/3", 0], ["Pd", "2b", "1/3", "2/3", 0.3357], ["Cu", "2b", "1/3", "2/3", 0.667], ["Al", "2a", 0, 0, 0.2509]], "relaxed_in": "r²SCAN", "starting_structure": "a calculated one from the Open Quantum Materials Database"}, "ground_state": {"method": "r²SCAN", "program": "dft", "energy_above_hull_meV_per_atom": 28, "magnetic_order": "none"}, "notes_on_the_results": {"notes": ["The free electrons' plasma energy is 3.42 eV (3.8 across c and 2.5 along c). The plasmon is given for light polarised across c, where the crystal conducts best. That polarisation's ε₁ first rises through zero at 1.55 eV, but with an ε₂ of 7.4 that is too damped to count as a plasmon. The lowest zero that is sharp, or has little loss, is the plasmon at 14.01 eV.", "Up to 8 eV, the mean ε₂ of the transitions between bands has a local peak of 20 at 2.5 eV. For light polarised across c, the ε₂ of the transitions between bands is already over 1 at 0.3 eV, the lowest energy that is looked at, so no onset is given. A clear window, in which it stays under 1 just above the plasmon, is looked for only where the plasmon lies under 5 eV.", "At 633 nm, depending on the polarisation, it reflects 42% across c and 45% along c, a contrast of 3 points.", "Between 0.5 and 5 eV, a small sphere of it in water absorbs with its most prominent peak at 1.53 eV, where its cross-section for each volume is 15 μm² per μm³ and ε is −0.88 + 7.9i for the polarisation that absorbs most. By 5 eV that cross-section has risen further, to 55. The sphere's plasmon needs ε₁ near −3.5 and a small ε₂.", "From 0.54 eV to 1.55 eV, ε₁ is negative for one polarisation and positive for another, and that is the widest of several such stretches. But to count as hyperbolic it has to be larger in size than ε₂ in both, and no such range is 0.05 eV wide. Within that stretch it comes nearest at 0.72 eV, where ε is −15 + 36i across c and 12 + 27i along c."]}, "run_times": {"this_property": ["r²SCAN single point with independent-particle optics (8 atoms, 600 k-points, 114 bands, k·p interpolation between the k-points): 46 s on 4 vCPUs (AMD EPYC)."]}}